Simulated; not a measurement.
{"formula": "VMoO5", "space_group": "Cm", "property": "piezoelectric response", "method": {"name": "r²SCAN+U+rVV10 (U = 1 eV on V and 2.7 eV on Mo), from the Berry phases and stresses of strained cells, the Born charges and the vibrations at Γ, at 0 K, with those charges from Berry phases, and with the electronic permittivity in HSE06, in its magnetic order", "program": "dft", "known_error": "In our tests of r²SCAN on three crystals like wurtzite, d₃₃ was 2 to 20% from the measured one, and a soft crystal's coefficients, or those whose electrons' and atoms' parts largely cancel, can be much further off; none of those tests was on a magnet."}, "notes": ["Perturbation theory here doesn't take r²SCAN with spin, so the electronic permittivity, on which k² and g rest in part, is HSE06's. In our tests HSE06's electronic permittivity was 5% below the measured one in MnO, and 7 to 25% below PBEsol+U's in four oxides.", "The coefficients are the independent ones of one domain, in Voigt's notation, with x along a and y in the plane of a and b. e is for a held strain, and d for a free crystal. Both change sign in the inverted crystal.", "The remaining notes are on the crystal's structure and ground state.", "r²SCAN+U+rVV10 can choose the wrong magnetic order, or give one to a crystal that really has none.", "A U can give moments to a compound with one d electron that really has none, as it does the metal SrVO₃, and VO₂, whose ions really pair."], "caution": "The crystal's structure or ground state is in some doubt; see the notes after the results.", "values": {"largest_longitudinal_e_C_per_m2": 0.49, "largest_longitudinal_d_pC_per_N": 11.7, "largest_shear_d_pC_per_N": 19.3, "size_of_hydrostatic_d_pC_per_N": 6.2, "largest_longitudinal_g_mV_m_per_N": 175, "largest_thickness_coupling_k2_percent": 3.8, "largest_shear_thickness_coupling_k2_percent": 10.3, "largest_clamped_film_e31f_C_per_m2": 0.8, "largest_harvesting_figure_GPa": 10.4, "e_C_per_m2": {"e11": 0.15, "e12": 0.61, "e13": -0.43, "e15": 0.12, "e24": 0.12, "e26": -0.08, "e31": 0.31, "e32": 0.26, "e33": -0.42, "e35": -0.09}, "d_pC_per_N": {"d11": 2.7, "d12": 3.6, "d13": -10.6, "d15": 2.0, "d24": 2.8, "d26": -2.5, "d31": 3.7, "d32": 2.0, "d33": -10.2, "d35": -1.5}, "elastic_constants_GPa": {"C11": 254, "C12": 96.6, "C13": 81.9, "C22": 268, "C23": 60.3, "C33": 82.2, "C44": 43.8, "C55": 53.9, "C66": 32.7, "C15": -6.3, "C25": 11.1, "C35": 0.6, "C46": 1.0}}, "structure": {"cell": {"a": 11.805, "b": 3.73, "c": 4.093, "beta": 89.12}, "sites": [["V", "2a", 0, 0, 0], ["Mo", "2a", 0.2999, 0, 0.7916], ["O", "2a", -0.0022, 0, 0.3886], ["O", "2a", 0.1445, 0, 0.897], ["O", "2a", 0.2958, 0, 0.3782], ["O", "2a", 0.4657, 0, 0.9024], ["O", "2a", 0.8312, 0, 0.8999]], "relaxed_in": "r²SCAN+U+rVV10 (U = 1 eV on V and 2.7 eV on Mo)", "starting_structure": "a calculated one from the Materials Project"}, "ground_state": {"method": "r²SCAN+U+rVV10", "program": "dft", "energy_above_hull_meV_per_atom": 42, "magnetic_order": "ferromagnetic", "kind_of_order_is_decided_in_this_method": false}, "notes_on_the_results": {"notes": ["For one entry of the Born tensor of the site O2, r²SCAN+U+rVV10 gives 2.13 e and HSE06 gives 8.33 e. So large a difference is rare in our runs, and either calculation's Born charges may be far off, as may any figure that rests on them.", "The longitudinal e is largest in size along (x, y, z) = (0.22, 0.00, 0.98), at −0.49 C/m². Of that, −0.02 comes from the electrons with the atoms held, and −0.47 from the atoms' shifts, to which the vibration at 916 cm⁻¹ (88% O and 12% Mo, by kinetic energy) gives −1.13.", "A plate's most nearly longitudinal thickness vibration has a coupling k² of up to 3.8%, with the plate's normal along (x, y, z) = (0.07, 0.00, 1.00). Along it, the static permittivity with the cell held is 6.7, and the stiffness against stretching is 83 GPa. A shear thickness vibration's k² is up to 10.3%, with the normal along (x, y, z) = (0.49, 0.16, 0.85). Its motion is along (x, y, z) = (−0.60, −0.23, 0.77), with an e of 0.49 C/m² in size and a stiffness at zero field of 27.5 GPa. The static permittivity along that normal is 8.6.", "In a film that its substrate holds in the plane, the transverse coefficient e₃₁,f, which is the charge on its faces for a stretch in the plane, is up to 0.80 C/m² in size, with the film's normal along (x, y, z) = (0.16, 0.00, 0.99). With that normal, e₃₁,f is +0.80 C/m² for a stretch along (x, y, z) = (0.99, 0.00, −0.16), against +0.69 for one across that. Of the +0.80, +0.01 comes from the electrons with the atoms held, and +0.79 from the atoms' shifts, to which the vibration at 916 cm⁻¹ (88% O and 12% Mo, by kinetic energy) gives +1.09. The harvesting figure e₃₁,f²/ε is up to 10.4 GPa, with the normal along (x, y, z) = (0.15, 0.00, 0.99), where the film's relative permittivity is 6.9.", "In size, the largest longitudinal d is 11.7 pC/N, along (x, y, z) = (0.24, 0.00, 0.97). The largest voltage coefficient g of a plate with electrodes on its faces, which is d over the free crystal's permittivity, both along its normal, is 175 mV m/N, along (x, y, z) = (0.18, 0.00, 0.98). The largest shear coefficient of any cut is 19.3 pC/N in size, with the field along (x, y, z) = (0.70, 0.00, 0.71), and the shear in a plane that contains the field. The hydrostatic coefficient, which is the polarisation that an equal pressure on all sides gives, is 6.2 pC/N in size.", "For comparison, the crystal was relaxed again and calculated wholly in PBEsol, with a U of 4.38 eV on Mo and 2.4 eV on V, without dispersion forces. Its volume there is 0.3% larger. Its gap on the k-mesh is then 1.28 eV. That gives a largest longitudinal e of 0.54 C/m² and d of 16.5 pC/N. That relaxation, and any run in PBEsol with phonons or Berry phases, count in this record's times, but not in its values.", "The remaining notes are on the crystal's structure and ground state.", "The crystal's strongest bonds, judged by their lengths, formed layers before its relaxation, and now form a three-dimensional network.", "The crystal lies 42 meV per atom above another structure of this formula, one from our own calculations in space group P4/n.", "Another structure of this formula, one from the Materials Project in space group P4/n, lies 21 meV per atom below the crystal.", "The magnetic order is undecided, since the lowest states are too close to rank with confidence.", "The gap depends on the order: in r²SCAN+U+rVV10 and on the same k-points, another state, with opposed spins and no net moment, has a gap that is 0.09 eV wider.", "The gap in r²SCAN+U+rVV10 may be too narrow, but a U on Mo or W can also open a gap in a crystal that is really a metal."]}, "run_times": {"this_property": ["r²SCAN+U+rVV10 finite-difference Γ-point phonons with their ground state (7 atoms, 240 k-points, spin-polarised): 2.7 min on 16 vCPUs (Intel Xeon).", "r²SCAN+U+rVV10 single point with Berry-phase polarisation, 38 runs (7 atoms, spin-polarised): from 22 s to 72 s (both of those: 900 k-points) on 16 vCPUs (Intel Xeon), summing to 24 min.", "HSE06 single point (7 atoms, 100 k-points, spin-polarised): 4.6 min on 16 vCPUs (Intel Xeon).", "HSE06 DFPT permittivity and Born charges with their ground state (7 atoms, 100 k-points, further k-points of its own for the field's response, spin-polarised): 6.2 min on 16 vCPUs (Intel Xeon).", "PBEsol+U single point, 5 runs (7 atoms, spin-polarised): from 8 s (60 k-points, light settings) to 48 s (400 k-points) on 4 vCPUs (Intel Xeon), summing to 97 s.", "PBEsol+U search for the lowest filling of the orbitals, 2 runs (7 atoms, 36 k-points, spin-polarised, light settings): 7 to 28 s each on 4 vCPUs (Intel Xeon).", "PBEsol+U relaxation (7 atoms, 100 k-points, spin-polarised, 7 steps): 36 s on 4 vCPUs (Intel Xeon).", "PBEsol+U single point with band energies, 3 runs (7 atoms, 400 k-points, spin-polarised): from 44 s (bands at 15 k-points) to 48 s (bands at 32 k-points) on 4 vCPUs (Intel Xeon), summing to 2.3 min.", "PBEsol+U DFPT Γ-point phonons, permittivity and Born charges with their ground state (7 atoms, 240 k-points, further k-points of its own for the field's response, spin-polarised): 48 s on 16 vCPUs (Intel Xeon).", "PBEsol+U single point with Berry-phase polarisation, 5 runs (7 atoms, 648 k-points, spin-polarised): 38 to 93 s each on 4 vCPUs (Intel Xeon), summing to 5.1 min.", "PBEsol+U single point with Berry-phase polarisation, 4 runs (7 atoms, 648 k-points, spin-polarised): 17 to 21 s each on 16 vCPUs (Intel Xeon), summing to 78 s.", "Together these used 11 vCPU-hours."]}}